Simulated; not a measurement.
{"formula": "Co2TiSn", "space_group": "Fm-3m", "property": "relaxed structure and ground state", "method": {"name": "r²SCAN+D3", "program": "dft", "in_general": "The crystal is relaxed with density functional theory in a plane-wave PAW code, using r²SCAN+D3, with spin. That is r²SCAN, a meta-GGA functional, with the D3(BJ) correction for dispersion forces. DFT starts from a learned potential's guess (PET-MAD or PET-OMat) where that lies near the starting structure, and from the starting structure too where the guess goes far. A few collinear magnetic orders are tried wherever a moment survives, and the relaxation keeps the starting symmetry unless such an order lowers it. All this is at 0 K, for perfectly ordered crystals, without zero-point energy, spin–orbit coupling or a Hubbard U. D3 adds an attraction between pairs of atoms, whose strength goes by their elements and their numbers of neighbours. It is used with Becke–Johnson damping and without its three-body term. D4 has one, but its pair terms differ too, since they depend on charges and have other fitted numbers. In the binding between layers, chains or molecules, that difference outweighed the triples in about half of 38 crystals that we compared. For some elements the pairs' strength can change abruptly with the number of neighbours, which put steps of up to 75 meV per atom in the energies of their measured crystals as we scaled the cells. Such steps turned up with Cr, Mn, Fe, Co, Ni, Ge, Mo, Tc, Ru, Pd, In, Sn, W, Re, Tl and Pb, though seldom with some of them.", "caveats": ["Grey tin, the reference for Sn, really lies about 0.02 eV per atom below white tin, the metal (Mehl et al., arXiv:2010.07168), and r²SCAN makes that 0.13. So a metal's formation energy can be about 0.1 eV too high for each Sn atom, as our fit to measured intermetallics also finds, with a wide scatter. That changes its energy above competing phases only as far as elemental Sn is one of those competing phases.", "r²SCAN puts the magnetic metals Cr, Fe and Co too low in energy beside many of their compounds, so one that has been made can seem unstable, most of all where that element is among its competing phases. In our tests, the formation energies of CoSb, Co₂P, Zr₂Co, HfCo₂, FeGe, FeSi and Cr₃Si lay about 0.1 to 0.2 eV per atom above measured ones, but those of Pt's alloys with Cr or Fe (CrPt₃, FePt, FePt₃ and Fe₃Pt) lay about as far below."]}, "notes": ["r²SCAN puts the magnetic metals Cr, Fe and Co too low in energy beside many of their compounds, so one that has been made can seem unstable, most of all where that element is among its competing phases. In our tests, the formation energies of CoSb, Co₂P, Zr₂Co, HfCo₂, FeGe, FeSi and Cr₃Si lay about 0.1 to 0.2 eV per atom above measured ones, but those of Pt's alloys with Cr or Fe (CrPt₃, FePt, FePt₃ and Fe₃Pt) lay about as far below. Grey tin, the reference for Sn, really lies about 0.02 eV per atom below white tin, the metal (Mehl et al., arXiv:2010.07168), and r²SCAN makes that 0.13. So a metal's formation energy can be about 0.1 eV too high for each Sn atom, as our fit to measured intermetallics also finds, with a wide scatter. That changes its energy above competing phases only as far as elemental Sn is one of those competing phases.", "The dispersion term of r²SCAN+D3 can change abruptly with an atom's number of neighbours. As we scaled measured crystals' cells, this put steps of up to 15 meV per atom in the energies of some with Co, and of up to 6 meV per atom in the energies of some with Sn. We didn't check this crystal or its elements' references for such a step. One could make its cell and energy wrong."], "structure": {"cell": {"a": 6.023}, "sites": [["Co", "8c", 0.25, 0.25, 0.25], ["Ti", "4a", 0, 0, 0], ["Sn", "4b", 0.5, 0.5, 0.5]], "relaxed_in": "r²SCAN+D3", "starting_structure": "a measured one from the Crystallography Open Database", "before_relaxation": {"space_group": "Fm-3m", "cell": {"a": 6.076}, "sites": [["Co", "8c", 0.25, 0.25, 0.25], ["Ti", "4a", 0, 0, 0], ["Sn", "4b", 0.5, 0.5, 0.5]]}}, "values": {"volume_Å3_per_atom": 13.66, "density_g_per_cm3": 8.65, "formation_energy_eV_per_atom": -0.412, "band_gap_eV": 0.0, "magnetic_order": "ferromagnetic", "net_spin_moment_μB_per_formula_unit": 2.0, "largest_atomic_spin_moment_μB": 1.23}, "measured": ["Measured at an unlisted temperature: a = 6.076 Å (Journal of Magnetism and Magnetic Materials 30, 374, 1983; COD 1525529). The relaxed volume is 2.6% smaller."], "notes_on_the_results": {"notes": ["Relaxed Co₂TiSn: space group Fm-3m, 4 atoms in the primitive cell, 13.66 Å³ per atom, 8.65 g/cm³", "Neighbours: Co has 4 Ti at 2.61 Å, 4 Sn at 2.61 Å and 6 Co at 3.01 Å. Ti has 8 Co at 2.61 Å and 6 Sn at 3.01 Å. Sn has 8 Co at 2.61 Å and 6 Ti at 3.01 Å.", "Formation energy: −0.412 eV per atom, from ferromagnetic fcc Co (space group Fm-3m; r²SCAN+D3 puts this form 24 meV per atom lower than hcp Co), ω-Ti (space group P6/mmm; r²SCAN+D3 puts this form 22 meV per atom lower than hcp Ti) and grey Sn (space group Fd-3m).", "Magnetism: ferromagnetic, with a net moment of 2.00 μB per formula unit (μ₀M = 0.427 T). The moments within atomic spheres, whose radii are about 0.4 of each atom's shortest bond and so grow with it, are Co 1.23, Ti −0.21 μB.", "This is the lowest state found from eight collinear starts. On the structure relaxed from parallel spins, rougher runs with fewer k-points give the states these energies in meV per Co, by the share of Co–Co pairs that are opposed: parallel, 0; 1/6 at 3.01 Å, +62; 1/3 at 3.01 Å, +127; half at 3.01 Å, +139; all at 3.01 Å (0.8 μB on Co), +351. With each relaxed and with the full k-points, the best other state of short period lies 126 meV per Co higher. An order that turns over less often, as with two layers up and two down, or unevenly, as with one spin in four, lies closer to parallel spins, at +62 meV per Co in the rougher runs, but isn't counted as the best other state. The list leaves out further states, from +165 up.", "Band gap (r²SCAN+D3): none, so it is a metal. Its electrons could fill whole bands, but these overlap the next by at least 0.98 eV. The density of states at the Fermi level, averaged over about 0.1 eV, is 0.21 per eV per atom. Its spin polarisation is 100%, in favour of the majority spin. It is a half-metal: the minority spin has a gap of 1.12 eV, with the Fermi level 0.28 eV above the gap's lower edge."]}, "run_times": {"this_calculation": ["r²SCAN+D3 single point, 10 runs: from 3 s (4 atoms, 6×6×6 k-mesh, spin-polarised) to 15 s (8 atoms, 864 k-points, spin-polarised) on 4 vCPUs (AMD EPYC), summing to 77 s.", "r²SCAN+D3 relaxation (4 atoms, 9×9×9 k-mesh, spin-polarised, 4 steps): 5 s on 4 vCPUs (AMD EPYC).", "r²SCAN+D3 relaxation, 4 runs (spin-polarised): from 6 s (4 atoms, 16×16×16 k-mesh, 4 steps) to 13 s (8 atoms, 768 k-points, 5 steps) on 16 vCPUs (AMD EPYC), summing to 38 s.", "r²SCAN+D3 single point (4 atoms, 8×8×8 k-mesh, spin-polarised, light settings): 4 s on 4 vCPUs (AMD EPYC).", "r²SCAN+D3 single point with band energies, 2 runs (4 atoms, 16×16×16 k-mesh, spin-polarised): 7 s (bands at 5 k-points) and 9 s (bands at 145 k-points) on 4 vCPUs (AMD EPYC).", "s-dftd3, D3 dispersion energies at several volumes (4 atoms): 1 s on 4 vCPUs (AMD EPYC).", "Together these used 17 vCPU-minutes."]}}